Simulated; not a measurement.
{"formula": "MgCuAgZn", "space_group": "F-43m", "property": "Bader charges", "method": {"name": "r²SCAN, with Bader's analysis of the density", "program": "our DFT code", "known_error": "In our tests on over 100 crystals, our DFT code's and VASP's mean charges of an element differed by 0.01 e in the median, and by about 0.3 e at most, in perchlorates, where our DFT code's match a calculation with all the electrons."}, "notes": ["A Bader charge is not an oxidation state: in a salt it's usually smaller, and in an alloy it also counts how the atoms share the space.", "Our own script averages the atoms' charges, and gives any maximum of the density on a bond between two like atoms of a non-metal or metalloid to those atoms.", "Electrons between the atoms, as in an electride, count as an atom's unless the density has a maximum there."], "values": {"mean_charges_e": {"Mg": 1.59, "Cu": -0.64, "Ag": -0.92, "Zn": -0.03}, "mean_basin_volumes_Å3": {"Mg": 5.6, "Cu": 17.8, "Ag": 21.9, "Zn": 15.2}}, "structure": {"cell": {"a": 6.23}, "sites": [["Mg", "4a", 0, 0, 0], ["Cu", "4c", 0.25, 0.25, 0.25], ["Ag", "4d", 0.75, 0.75, 0.75], ["Zn", "4b", 0.5, 0.5, 0.5]], "relaxed_in": "r²SCAN", "starting_structure": "a calculated one from the Open Quantum Materials Database"}, "ground_state": {"method": "r²SCAN", "program": "our DFT code", "energy_above_hull_meV_per_atom": 84, "magnetic_order": "none"}, "run_times": {"this_property": ["Our DFT code, r²SCAN single point with Bader charges (4 atoms, 15×15×15 k-mesh): 12 s on 4 vCPUs (AMD EPYC)."]}}